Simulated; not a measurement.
{"formula": "CoZn13", "space_group": "C2/m", "property": "shifts of the vibrations at Γ with pressure", "method": {"name": "harmonic modes at Γ, from force constants by perturbation theory in r²SCAN, in cells with 2% less and more volume, with the shape and atoms relaxed", "program": "The DFT code, with our own scripts for the modes and their slopes", "known_error": "In our only test on a metal, Sb, the slope was nearly twice the measured one, while in 14 insulators without moments, half of 62 measured slopes, all under 10 cm⁻¹ per GPa, were met within 0.4."}, "notes": ["A Grüneisen parameter is −d ln ν/d ln V, and a slope is that times the frequency over the bulk modulus, both at zero pressure and 0 K.", "In our tests, two codes' Grüneisen parameters differed by up to 0.15 for lines above 170 cm⁻¹, and mostly by up to 0.4 for those from 90 to 150, and none under 90 was compared. For a line near 90 cm⁻¹ that pressure softens fast, they were −5.9 and −4.4.", "In our tests on 20 non-magnetic metals in r²SCAN, 1.5 times the k-points along each axis changed the highest line's Grüneisen parameter by 3% or less in 18, and by 10 and 14% in the other two.", "The cell's angles change too, so the axes' changes needn't add up to the volume's.", "The k-points can move a metal's low modes far: in our tests a denser mesh raised one by half in one metal, and made a large imaginary one real in another.", "Wavevectors q are in the reciprocal axes of the conventional cell."], "caution": "Some of these results are doubtful; see the notes after them.", "structure": {"cell": {"a": 10.587, "b": 7.459, "c": 4.985, "beta": 100.81}, "sites": [["Co", "2a", 0, 0, 0], ["Zn", "2c", 0, 0, 0.5], ["Zn", "4i", 0.2219, 0, 0.8695], ["Zn", "4i", 0.3867, 0, 0.5662], ["Zn", "8j", 0.0765, 0.2928, 0.8162], ["Zn", "8j", 0.1766, 0.1798, 0.2995]], "relaxed_in": "r²SCAN", "starting_structure": "a measured one from the Crystallography Open Database"}, "values": {"highest_mode_slope_cm-1_per_GPa": 5.3, "highest_mode_gruneisen_parameter": 2.03, "least_gruneisen_parameter_of_modes_from_50_cm-1": 0.4, "modes": [{"frequency_cm-1": 57, "symmetry": "Bg", "allowed_in": "Raman", "gruneisen_parameter": 0.6, "slope_cm-1_per_GPa": 0.3, "kinetic_energy_and_motion": "Zn 100%"}, {"frequency_cm-1": 69, "symmetry": "Au", "allowed_in": "infrared", "gruneisen_parameter": 0.4, "slope_cm-1_per_GPa": 0.3, "kinetic_energy_and_motion": "Zn 100%"}, {"frequency_cm-1": 73, "symmetry": "Ag", "allowed_in": "Raman", "gruneisen_parameter": 2.3, "slope_cm-1_per_GPa": 1.7, "kinetic_energy_and_motion": "Zn 100%"}, {"frequency_cm-1": 79, "symmetry": "Ag", "allowed_in": "Raman", "gruneisen_parameter": 2.8, "slope_cm-1_per_GPa": 2.2, "kinetic_energy_and_motion": "Zn 100%"}, {"frequency_cm-1": 79, "symmetry": "Bu", "allowed_in": "infrared", "gruneisen_parameter": 2.7, "slope_cm-1_per_GPa": 2.1, "kinetic_energy_and_motion": "Zn 100%"}, {"frequency_cm-1": 80, "symmetry": "Bg", "allowed_in": "Raman", "gruneisen_parameter": 2.6, "slope_cm-1_per_GPa": 2.0, "kinetic_energy_and_motion": "Zn 100%"}, {"frequency_cm-1": 88, "symmetry": "Bu", "allowed_in": "infrared", "gruneisen_parameter": 2.3, "slope_cm-1_per_GPa": 2.0, "kinetic_energy_and_motion": "Zn 100%"}, {"frequency_cm-1": 90, "symmetry": "Au", "allowed_in": "infrared", "gruneisen_parameter": 1.5, "slope_cm-1_per_GPa": 1.4, "kinetic_energy_and_motion": "Zn 99%"}, {"frequency_cm-1": 93, "symmetry": "Bg", "allowed_in": "Raman", "gruneisen_parameter": 1.7, "slope_cm-1_per_GPa": 1.6, "kinetic_energy_and_motion": "Zn 100%"}, {"frequency_cm-1": 105, "symmetry": "Bu", "allowed_in": "infrared", "gruneisen_parameter": 2.2, "slope_cm-1_per_GPa": 2.3, "kinetic_energy_and_motion": "Zn 100%"}, {"frequency_cm-1": 106, "symmetry": "Ag", "allowed_in": "Raman", "gruneisen_parameter": 1.9, "slope_cm-1_per_GPa": 2.0, "kinetic_energy_and_motion": "Zn 100%"}, {"frequency_cm-1": 108, "symmetry": "Au", "allowed_in": "infrared", "gruneisen_parameter": 2.6, "slope_cm-1_per_GPa": 2.8, "kinetic_energy_and_motion": "Zn 100%"}, {"frequency_cm-1": 110, "symmetry": "Ag", "allowed_in": "Raman", "gruneisen_parameter": 2.3, "slope_cm-1_per_GPa": 2.4, "kinetic_energy_and_motion": "Zn 100%"}, {"frequency_cm-1": 115, "symmetry": "Bg", "allowed_in": "Raman", "gruneisen_parameter": 1.4, "slope_cm-1_per_GPa": 1.6, "kinetic_energy_and_motion": "Zn 100%"}, {"frequency_cm-1": 125, "symmetry": "Au", "allowed_in": "infrared", "gruneisen_parameter": 1.8, "slope_cm-1_per_GPa": 2.1, "kinetic_energy_and_motion": "Zn 97%"}, {"frequency_cm-1": 131, "symmetry": "Bu", "allowed_in": "infrared", "gruneisen_parameter": 2.2, "slope_cm-1_per_GPa": 2.9, "kinetic_energy_and_motion": "Zn 99%"}, {"frequency_cm-1": 131, "symmetry": "Ag", "allowed_in": "Raman", "gruneisen_parameter": 2.3, "slope_cm-1_per_GPa": 2.9, "kinetic_energy_and_motion": "Zn 100%"}, {"frequency_cm-1": 138, "symmetry": "Bg", "allowed_in": "Raman", "gruneisen_parameter": 2.0, "slope_cm-1_per_GPa": 2.7, "kinetic_energy_and_motion": "Zn 100%"}, {"frequency_cm-1": 146, "symmetry": "Au", "allowed_in": "infrared", "gruneisen_parameter": 1.6, "slope_cm-1_per_GPa": 2.3, "kinetic_energy_and_motion": "Zn 100%"}, {"frequency_cm-1": 147, "symmetry": "Bu", "allowed_in": "infrared", "gruneisen_parameter": 1.6, "slope_cm-1_per_GPa": 2.3, "kinetic_energy_and_motion": "Zn 90%"}, {"frequency_cm-1": 152, "symmetry": "Ag", "allowed_in": "Raman", "gruneisen_parameter": 2.2, "slope_cm-1_per_GPa": 3.3, "kinetic_energy_and_motion": "Zn 100%"}, {"frequency_cm-1": 156, "symmetry": "Bu", "allowed_in": "infrared", "gruneisen_parameter": 1.4, "slope_cm-1_per_GPa": 2.1, "kinetic_energy_and_motion": "Zn 72%, Co 28%"}, {"frequency_cm-1": 157, "symmetry": "Au", "allowed_in": "infrared", "gruneisen_parameter": 1.6, "slope_cm-1_per_GPa": 2.4, "kinetic_energy_and_motion": "Zn 77%, Co 23%"}, {"frequency_cm-1": 168, "symmetry": "Bu", "allowed_in": "infrared", "gruneisen_parameter": 2.0, "slope_cm-1_per_GPa": 3.2, "kinetic_energy_and_motion": "Zn 89%"}, {"frequency_cm-1": 170, "symmetry": "Bg", "allowed_in": "Raman", "gruneisen_parameter": 1.71, "slope_cm-1_per_GPa": 2.8, "kinetic_energy_and_motion": "Zn 100%"}, {"frequency_cm-1": 171, "symmetry": "Au", "allowed_in": "infrared", "gruneisen_parameter": 1.71, "slope_cm-1_per_GPa": 2.9, "kinetic_energy_and_motion": "Zn 100%"}, {"frequency_cm-1": 176, "symmetry": "Bu", "allowed_in": "infrared", "gruneisen_parameter": 2.32, "slope_cm-1_per_GPa": 4.0, "kinetic_energy_and_motion": "Zn 99%"}, {"frequency_cm-1": 178, "symmetry": "Ag", "allowed_in": "Raman", "gruneisen_parameter": 2.34, "slope_cm-1_per_GPa": 4.1, "kinetic_energy_and_motion": "Zn 100%"}, {"frequency_cm-1": 181, "symmetry": "Bu", "allowed_in": "infrared", "gruneisen_parameter": 2.16, "slope_cm-1_per_GPa": 3.8, "kinetic_energy_and_motion": "Zn 89%"}, {"frequency_cm-1": 182, "symmetry": "Ag", "allowed_in": "Raman", "gruneisen_parameter": 2.04, "slope_cm-1_per_GPa": 3.6, "kinetic_energy_and_motion": "Zn 100%"}, {"frequency_cm-1": 183, "symmetry": "Bg", "allowed_in": "Raman", "gruneisen_parameter": 2.19, "slope_cm-1_per_GPa": 3.9, "kinetic_energy_and_motion": "Zn 100%"}, {"frequency_cm-1": 201, "symmetry": "Bu", "allowed_in": "infrared", "gruneisen_parameter": 2.18, "slope_cm-1_per_GPa": 4.3, "kinetic_energy_and_motion": "Zn 85%"}, {"frequency_cm-1": 203, "symmetry": "Au", "allowed_in": "infrared", "gruneisen_parameter": 1.82, "slope_cm-1_per_GPa": 3.6, "kinetic_energy_and_motion": "Zn 78%, Co 22%"}, {"frequency_cm-1": 218, "symmetry": "Bg", "allowed_in": "Raman", "gruneisen_parameter": 1.94, "slope_cm-1_per_GPa": 4.1, "kinetic_energy_and_motion": "Zn 100%"}, {"frequency_cm-1": 229, "symmetry": "Ag", "allowed_in": "Raman", "gruneisen_parameter": 1.84, "slope_cm-1_per_GPa": 4.1, "kinetic_energy_and_motion": "Zn 100%"}, {"frequency_cm-1": 236, "symmetry": "Au", "allowed_in": "infrared", "gruneisen_parameter": 1.65, "slope_cm-1_per_GPa": 3.8, "kinetic_energy_and_motion": "Zn 55%, Co 45%"}, {"frequency_cm-1": 237, "symmetry": "Ag", "allowed_in": "Raman", "gruneisen_parameter": 1.94, "slope_cm-1_per_GPa": 4.5, "kinetic_energy_and_motion": "Zn 100%"}, {"frequency_cm-1": 242, "symmetry": "Bu", "allowed_in": "infrared", "gruneisen_parameter": 2.09, "slope_cm-1_per_GPa": 4.9, "kinetic_energy_and_motion": "Co 52%, Zn 48%"}, {"frequency_cm-1": 265, "symmetry": "Bu", "allowed_in": "infrared", "gruneisen_parameter": 2.03, "slope_cm-1_per_GPa": 5.3, "kinetic_energy_and_motion": "Co 57%, Zn 43%"}], "bulk_modulus_GPa": 102, "percent_change_of_axes_for_1_percent_of_volume": {"a": 0.24, "b": 0.43, "c": 0.33}}, "ground_state": {"method": "r²SCAN", "program": "dft", "energy_above_hull_meV_per_atom": 0, "magnetic_order": "none"}, "notes_on_the_results": {"notes": ["If it's really a metal, free electrons largely hide the infrared lines.", "Its harmonic spectrum, by frozen waves, has a mode of 22i cm⁻¹ at q = (1/2, 1/2, 1/2), so the crystal may distort at 0 K, and all of this is for the undistorted structure."]}, "run_times": {"this_property": ["r²SCAN relaxation in a fixed cell, 9 runs (14 atoms, 480 k-points): from 27 s (3 steps) to 90 s (4 steps) on 16 vCPUs, summing to 7.5 min.", "r²SCAN DFPT Γ-point phonons with their ground state, 3 runs (14 atoms, 480 k-points): 84 to 97 min each on 16 vCPUs (Intel Xeon), summing to 4.6 h.", "Together these used 76 vCPU-hours."]}}